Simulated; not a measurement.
{"formula": "Pd9BiSb2", "space_group": "P4/mmm", "property": "electric field gradients and quadrupole couplings", "method": {"name": "r²SCAN", "program": "dft", "known_error": "In our tests on 74 crystals, 83 quadrupole couplings of various elements lay typically 10% from the measured ones, and within 25% four times in five, though small ones can be far off."}, "notes": ["Spin–orbit coupling is left out, which can move the gradients at and beside Bi and Sb. In our tests it moved some heavy elements' by next to nothing, and Bi's in Bi₂Se₃ by over half."], "caution": "Some of these results are doubtful; see the notes after them.", "structure": {"cell": {"a": 4.054, "c": 12.134}, "sites": [["Pd", "1a", 0, 0, 0], ["Pd", "2e", 0, 0.5, 0.5], ["Pd", "2g", 0, 0, 0.3369], ["Pd", "4i", 0, 0.5, 0.1742], ["Bi", "1c", 0.5, 0.5, 0], ["Sb", "2h", 0.5, 0.5, 0.3356]], "relaxed_in": "r²SCAN", "starting_structure": "a calculated one from the Alexandria database"}, "values": {"sites": null}, "ground_state": {"method": "r²SCAN", "program": "dft", "energy_above_hull_meV_per_atom": 61, "magnetic_order": "none"}, "notes_on_the_results": {"notes": ["The gradients are for atoms at rest. Vzz is the tensor's principal value of largest size, in 10²¹ V/m², and η its asymmetry. C_Q is the size of eQVzz/h, for ²⁰⁹Bi, which has spin 9/2 and Q = −422 mb (arXiv:2503.19488). A site's number counts its element's sites in the structure's order. None is given as a value, since a gradient at Bi didn't settle.", "The gradient at Bi didn't settle, since its Vzz of about +3.72 changes by 1.08 on a coarser mesh of k-points.", "Vzz at other sites: Pd1 −8.70, Pd2 −8.75, Pd3 −8.12, Pd4 −8.35, Sb −0.55. Vzz at Sb is unsure, since it changes much with the k-points.", "At another element's site that isn't called unsure, a coarser mesh of k-points may change the gradient by up to a quarter, or by 0.04 × 10²¹ V/m² where it is small."]}, "run_times": {"this_property": ["r²SCAN single point with electric field gradients (12 atoms, 968 k-points, 800 eV cutoff): 25 s on 16 vCPUs (AMD EPYC).", "r²SCAN single point with electric field gradients (12 atoms, 432 k-points, 800 eV cutoff): 67 s on 4 vCPUs (AMD EPYC).", "Together these used 11 vCPU-minutes."]}}